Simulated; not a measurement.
{"series": "Co in place of Si at the grain boundaries of NiSi2 (fluorite)", "what_changes": "the boundary", "about": "These values are gathered from the members' own records, and the series may have further members that aren't given here. A pair of members is compared in the methods that have both. The methods disagree on it if two put it in opposite orders, each by more than any stated margin, and it's otherwise too close to tell if one is within that margin. Signs are counted likewise. A percentage is null where the mean size is within the margin. Agreement between methods doesn't show that they're right.", "quantities": [{"quantity": "segregation energy, in eV: the guest's lowest form at the boundary less its lowest in the bulk, so negative where it's bound", "methods_and_checks": ["r²SCAN relaxations, from a learned potential's search, with the other methods as single points on those structures, scaled to their own lattices. They're at 0 K, with one guest in a small periodic cell. A guest is kept to its named sort of site, in the bulk too, though it may prefer another. In our tests on 6 cases in conducting compounds, twice the area moved the lowest segregation energy by 0.03 eV on average (3% of the mean size, and at most 0.05 eV), and the change in the work of separation by 0.02 eV on average (2% of the mean size, and at most 0.03 eV). Harder searches on other potentials found a form over 0.05 eV lower, in the bulk or at the boundary, in 1 of 20 random cases, and on the faces in 1 of 20. The wider cells were of NiAl, RuAl and TiN, the searches were in those, ZrN and TaN, and neither had a silicide or an antisite. Too few measurements could be compared to pass or fail our segregation energies in conducting compounds. Against the only one, a loosely measured free energy in NiAl, r²SCAN bound the guest too strongly, by 438% of the measured size."], "members": [{"member": "Σ11 (113)[1-10] symmetric tilt boundary", "r²SCAN": -0.36, "PBEsol": -0.16, "RPBE": -0.35}, {"member": "Σ5 (310)[001] symmetric tilt boundary", "r²SCAN": -0.03, "PBEsol": -0.04, "RPBE": -0.1}, {"member": "Σ5 (210)[001] symmetric tilt boundary", "r²SCAN": -0.45, "PBEsol": -0.47, "RPBE": -0.58}], "agreement": {"margin": 0.05, "PBEsol against r²SCAN": {"on_each_member's_sign": {"agree": 2, "disagree": 0, "too_close_to_tell": 1}, "on_each_pair's_order": {"agree": 3, "disagree": 0}, "mean_difference": 0.0567, "mean_absolute_difference_as_percent_of_the_mean_size": 27.4, "mean_absolute_difference_in_changes_between_members_as_percent_of_their_mean_size": 52.4}, "RPBE against r²SCAN": {"on_each_member's_sign": {"agree": 2, "disagree": 0, "too_close_to_tell": 1}, "on_each_pair's_order": {"agree": 3, "disagree": 0}, "mean_difference": -0.0633, "mean_absolute_difference_as_percent_of_the_mean_size": 25.0, "mean_absolute_difference_in_changes_between_members_as_percent_of_their_mean_size": 33.3}}}, {"quantity": "change in the ideal work of separation, in eV for each guest, when the boundary is parted into two free faces, with the guest in its lowest form on or just under either face", "methods_and_checks": ["r²SCAN relaxations, from a learned potential's search, with the other methods as single points on those structures, scaled to their own lattices. They're at 0 K, with one guest in a small periodic cell. A guest is kept to its named sort of site, in the bulk too, though it may prefer another. In our tests on 6 cases in conducting compounds, twice the area moved the lowest segregation energy by 0.03 eV on average (3% of the mean size, and at most 0.05 eV), and the change in the work of separation by 0.02 eV on average (2% of the mean size, and at most 0.03 eV). Harder searches on other potentials found a form over 0.05 eV lower, in the bulk or at the boundary, in 1 of 20 random cases, and on the faces in 1 of 20. The wider cells were of NiAl, RuAl and TiN, the searches were in those, ZrN and TaN, and neither had a silicide or an antisite. Too few measurements could be compared to pass or fail our changes to cohesion in conducting compounds. r²SCAN had the right sign for 0 of 2 guests that mechanical tests find to strengthen NiAl's boundaries, or for 2 of 2 with the guest left where the cut finds it. No other compound was checked."], "members": [{"member": "Σ11 (113)[1-10] symmetric tilt boundary", "r²SCAN": 0.71, "PBEsol": 0.38, "RPBE": 0.4}, {"member": "Σ5 (310)[001] symmetric tilt boundary", "note": "A form on the faces that relaxed about 0.2 eV lower isn't counted, since in it the guest and another defect lie apart. Relaxed again without the guest, the host of the form that the cut leaves ends in another form, 0.23 eV below the clean parted cell in r²SCAN. The guest's energies there count from that host. If it takes that form only once the guest has gone, they're too high by as much. So its faces are metastable, and the value of a guest that disturbs them is unsure by up to about 0.9 eV. ", "r²SCAN": 0.3, "PBEsol": -0.03, "RPBE": 0.09}, {"member": "Σ5 (210)[001] symmetric tilt boundary", "note": "Relaxed again without the guest, the host of the form that the cut leaves ends in another form, 0.18 eV below the clean parted cell in r²SCAN. The guest's energies there count from that host. If it takes that form only once the guest has gone, they're too high by as much. ", "r²SCAN": 0.47, "PBEsol": 0.34, "RPBE": 0.3}], "agreement": {"margin": 0.05, "PBEsol against r²SCAN": {"on_each_member's_sign": {"agree": 2, "disagree": 0, "too_close_to_tell": 1}, "on_each_pair's_order": {"agree": 2, "disagree": 0, "too_close_to_tell": 1}, "mean_difference": -0.263, "mean_absolute_difference_as_percent_of_the_mean_size": 53.4, "mean_absolute_difference_in_changes_between_members_as_percent_of_their_mean_size": 48.8}, "RPBE against r²SCAN": {"on_each_member's_sign": {"agree": 3, "disagree": 0}, "on_each_pair's_order": {"agree": 3, "disagree": 0}, "mean_difference": -0.23, "mean_absolute_difference_as_percent_of_the_mean_size": 46.6, "mean_absolute_difference_in_changes_between_members_as_percent_of_their_mean_size": 34.1}}}]}